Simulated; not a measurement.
{"property": "capture of carriers at a defect's level", "host": "β-Ga₂O₃", "formula": "Ga2O3", "space_group": "C2/m", "defect": "C on a site of O next to C on a site of O", "symbol": "C_O–C_O", "level": "(-1/-2)", "lies_on": "site 3 of O's 3 kinds (3 Ga at a mean 1.87 Å in the crystal) and site 3 of O's 3 kinds (3 Ga at a mean 1.87 Å in the crystal)", "series": ["Capture at the levels of C_O–C_O in β-Ga₂O₃", "Capture at the (-1/-2) level of C_O in β-Ga₂O₃, alone and with a neighbouring defect"], "method": "Every value is calculated by DFT, and not measured, in our plane-wave PAW DFT code. Each is under its method's name: the screened hybrid HSE06; DD-r²SCAN, which is r²SCAN with a share of 1/ε∞ = 0.265 of unscreened exact exchange; the middle-range hybrid HISS; or plain r²SCAN, whose gap is too narrow. The cell has 170 sites, on r²SCAN's lattice, with one mean-value k-point and smooth cutoffs centred on 510 eV (HSE06 and HISS) and 540 eV (DD-r²SCAN and r²SCAN). Each charge's start came from a search of many sites, shapes and spins in r²SCAN and HSE06, on an earlier build. HSE06 relaxed those starts. To find two states that a downhill path joins, one charge's structure is then given the other charge and relaxed. Each method relaxed both states at those spins, and followed each along the line through the minima, with closed shells kept unpolarised. Lower electronic states were searched for at both minima's structures, and not at the other points. The points take a looser SCF tolerance than the default, which moved a test's energy by under 0.2 meV. Where the carrier leaves its orbital on the defect, the difference of the two curves is extended as a straight line. Levels have Kumagai and Oba's correction (Phys. Rev. B 89, 195205), and count from that method's own band edges. The ions beyond the cell are added, as a second vibration that a point charge displaces, to the relaxation energies, Huang–Rhys factors, light, barriers and cross-sections. Cross-sections follow Alkauskas, Yan and Van de Walle (Phys. Rev. B 90, 075202), on each method's anharmonic curves. All take HSE06's electron–phonon coupling with the bands within 26 meV of the edge, uncorrected for the cell's charge, and a point charge's Sommerfeld factor at HSE06's harmonic mean mass. That analysis is by our own code. There is no spin–orbit coupling, dispersion term, vibrational entropy or narrowing of the gap by vibrations.", "lab_check": {"result": "This kind missed most of the marks that were set before it was compared with measurements. Only its levels passed. The figures are HSE06's, mostly for Si, Ge and GaN, and no gate oxide or silicon nitride was checked.", "levels": "Passed in HSE06 and DD-r²SCAN, and missed in the other two. 55 of 57 were found, and missed by 0.13 eV on average (10% of the gap), and by up to 0.67. DD-r²SCAN's missed by 0.13, HISS's by 0.18 and r²SCAN's by 0.28. Differences within a host missed by 0.14 eV, which is 90% of their mean size, though those over 0.2 eV had the right sign in 93% of pairs. The only three in oxides (Ga₂O₃ and ZnO) were all about 0.4 eV too shallow (34 to 71% of their depth). HSE06's gaps of GaN and AlN are 8% too narrow, and the other hybrids' 5 to 16% too wide. Oxides' gaps may be further off.", "relaxation_energies": "Missed. 20 were too large by 0.17 eV on average (53% of the measured mean), as an offset and not a factor, and the other hybrids' were larger still. In GaN about 0.07 eV of that comes from how the measured ones are defined. Changes within a host were good to 28%, and those over 0.1 eV had the right sign in 96% of pairs. Ten phonon energies were 37% too low, largely as they leave out the ions beyond the cell.", "light": "Missed. All 16 energies were too low, by 0.45 eV on average (17%; DD-r²SCAN's missed by 12% and HISS's by 11%) and by up to 1.3 in ZnO, though changes over 0.2 eV within a host all had the right sign. Ten widths in GaN were within 11% on average, but their order was unreliable.", "cross_sections": "Missed badly. 30 of 44 got a value. The 16 that release under three times their relaxation energy were off by a median factor of 10, and by up to 10⁵. The other 14 were off by a median factor of about 6,000, and by up to 10¹⁰ or more, nearly all too low, as were all 7 at attractive centres.", "barriers": "Missed. The cross-sections' own had a value for only 11, which missed by 0.02 eV on average, or as much as their size. Of the 16 classical barriers on the curves, 8 were under 0.1 eV, and the rest were 0.12 to 2.3 eV. So a high barrier or a small cross-section here doesn't show that the real capture is slow."}, "known_error": "A random sample, of 69 levels of 25 defects, was repeated in HSE06 in a cell about twice as large, at one k-point. In gaps over 2 eV the levels moved by 0.3% of the gap on average, the relaxation energies by 1.5% of their mean and the barriers by 5% of theirs. In narrower gaps those were 1.3%, 7% and 27%, the last mostly in a few cases. Cross-sections typically moved under twofold, but at worst by over 10⁵ (in Ge). By the later, fuller set of those repeats, about one in nine distances between the minima, and one in seven Huang–Rhys factors, moved by 10% or more. Searching 26 crossings in all coordinates changed their barriers by about 20% of their mean, and lowered 5 by over 0.1 eV. In a small cell, VASP's HSE06 repeated 172 sums of the two relaxation energies to 0.3% of their mean in the wider gaps, and to 0.5% in the narrower. In one more it ended in another electronic state, and was 55% higher. A barrier that rests on an extended curve is rough. Searching 61 defects again, with three times the random moves, found a lower state at 7 of their 183 stable charges (4%).", "definitions": "Q is the mass-weighted distance along the straight line from the higher charge's minimum (x = 0) to the lower's (x = 1). A charge's relaxation energy is its energy at the other's structure above its own minimum. Its phonon energy is from the cell's curvature along Q about that minimum, and its Huang–Rhys factor counts the phonons in its relaxation. A barrier on the curves is the least classical energy at which the two states meet, with the carrier at its band's edge. Tunnelling or a crossing off the line can make a real activation energy far lower, and a repulsive centre's field adds to it. Marcus's is (released − λ)²/4λ, for the mean relaxation energy λ, where the two are within twofold. A capture is inverted if it releases more than the final charge's relaxation energy. Light's energies are vertical ones, between the level and that band's edge. They're given where they lie in the gap and both charges keep the carrier on the defect, and don't show that it glows. A width is at half height, for a Gaussian. It takes one vibration along the line for all those in the cell, and so is narrower than they would give wherever soft and stiff ones both take part. A cross-section is for direct capture by many phonons alone, into one final structure, and is the coefficient over √(3kT/m), with the density-of-states mass. It leaves out capture through excited or hydrogen-like states, other vibrations, Auger capture and light, so a real one can be far larger. The carrier is taken to be in its band, though many oxides trap holes by themselves. A host's atom between the sites, with an empty site beside it, has sometimes just swung aside by about 1 Å, with its bonds whole. A small v is a vacancy.", "notes_with_values_in_HSE06_unless_they_name_another_method": ["In this host HSE06 traps a hole with no defect, about 0.24 eV from its band's edge. So a defect binds one only by as much as its level is deeper than that."], "band_gap_eV": {"HSE06": 4.21, "DD-r²SCAN": 5.54, "HISS": 5.39, "r²SCAN": 3.02}, "level_above_valence_band_eV": {"HSE06": 3.48, "DD-r²SCAN": 4.26, "HISS": 4.09, "r²SCAN": 2.68}, "distance_between_the_minima_u½Å": {"HSE06": 1.98, "DD-r²SCAN": 1.97, "HISS": 1.98, "r²SCAN": 1.96}, "longest_move_of_an_atom_Å": {"HSE06": 0.07, "DD-r²SCAN": 0.07, "HISS": 0.07, "r²SCAN": 0.07}, "part_of_each_relaxation_energy_from_ions_beyond_the_cell_eV": 0.3, "states": [{"charge": -1, "net_spin_μB": 1, "structure_in_HSE06": "One C lies 0.68 Å from a 3-fold site of O, with 1 C at 1.46 Å and 3 Ga at 1.99 Å. One C lies 0.68 Å from a 3-fold site of O, with 1 C at 1.46 Å and 3 Ga at 1.99 Å. Those two atoms are 1.46 Å apart.", "relaxation_energy_eV": {"HSE06": 0.94, "DD-r²SCAN": 0.99, "HISS": 1.01, "r²SCAN": 0.88}, "phonon_energy_meV": {"HSE06": 38, "DD-r²SCAN": 39, "HISS": 40, "r²SCAN": 36}, "Huang_Rhys_factor": {"HSE06": 21.0, "DD-r²SCAN": 21.0, "HISS": 22.0, "r²SCAN": 20.0}}, {"charge": -2, "net_spin_μB": 0, "structure_in_HSE06": "One C lies 0.62 Å from a 3-fold site of O, with 1 C at 1.57 Å and 3 Ga at 1.92 to 1.96 Å. One C lies 0.62 Å from a 3-fold site of O, with 1 C at 1.57 Å and 3 Ga at 1.92 to 1.96 Å. Those two atoms are 1.57 Å apart.", "relaxation_energy_eV": {"HSE06": 0.95, "DD-r²SCAN": 1.0, "HISS": 1.02, "r²SCAN": 0.9}, "phonon_energy_meV": {"HSE06": 37, "DD-r²SCAN": 39, "HISS": 39, "r²SCAN": 36}, "Huang_Rhys_factor": {"HSE06": 21.0, "DD-r²SCAN": 22.0, "HISS": 22.0, "r²SCAN": 20.0}}], "electron_capture": {"reaction": "C_O–C_O(-1) + e⁻ → C_O–C_O(-2)", "centre": "repulsive", "energy_released_eV": {"HSE06": 0.73, "DD-r²SCAN": 1.28, "HISS": 1.3, "r²SCAN": 0.34}, "barrier_on_the_curves_eV": {"HSE06": 0.01, "DD-r²SCAN": 0.02, "HISS": 0.02, "r²SCAN": 0.09}, "Marcus's_barrier_eV": {"HSE06": 0.01, "DD-r²SCAN": 0.02, "HISS": 0.02, "r²SCAN": 0.08}, "emitted_light_eV": {"DD-r²SCAN": 0.28, "HISS": 0.28}, "absorbed_light_that_frees_the_carrier_eV": {"HSE06": 1.67, "DD-r²SCAN": 2.28, "HISS": 2.31, "r²SCAN": 1.23}, "doubts_on_the_cross_section": "The coupling along the line is very weak, as it is where symmetry forbids it, so other vibrations, or a band just past the edge, may carry the capture.", "direct_multiphonon_cross_section_at_300_K_cm²": {"HSE06": 5.3e-20, "DD-r²SCAN": 6e-20, "HISS": 6e-20, "r²SCAN": 3.4e-21}, "its_range_among_the_hybrids_in_decades": 0.1, "in_HSE06": {"coupling_eV_per_u½Å": 0.0008, "coupling_taken_at": "C_O–C_O(-2)", "Sommerfeld_factor_at_300_K": 0.029, "coefficient_at_300_K_cm³_per_s": 1.2e-12, "cross_section_cm²": {"150 K": 2.1e-20, "450 K": 7.4e-20}, "its_activation_energy_near_300_K_eV": 0.03}}, "hole_capture": {"reaction": "C_O–C_O(-2) + h⁺ → C_O–C_O(-1)", "centre": "attractive", "energy_released_eV": {"HSE06": 3.48, "DD-r²SCAN": 4.26, "HISS": 4.09, "r²SCAN": 2.68}, "barrier_rests_on_an_extended_curve_in": "HSE06, DD-r²SCAN, HISS and r²SCAN", "barrier_on_the_curves_eV": {"DD-r²SCAN": "over 2.5"}, "Marcus's_barrier_eV": {"HSE06": 1.7, "DD-r²SCAN": "over 2.5", "HISS": 2.32, "r²SCAN": 0.9}, "emitted_light_eV": {"HSE06": 2.54, "DD-r²SCAN": 3.27, "HISS": 3.08, "r²SCAN": 1.8}, "its_width_at_0_K_eV": {"HSE06": 0.51, "DD-r²SCAN": 0.53, "HISS": 0.53, "r²SCAN": 0.49}, "absorbed_light_that_frees_the_carrier_eV": {"DD-r²SCAN": 5.26, "HISS": 5.11}, "doubts_on_the_cross_section": "In HSE06 the capture releases over three times its relaxation energy, where one vibration gives far too little, and other routes usually take over. An attractive centre often captures much faster through its hydrogen-like states.", "direct_multiphonon_cross_section_at_300_K_cm²": {"HSE06": "under 1e-24", "DD-r²SCAN": "under 1e-24", "HISS": "under 1e-24", "r²SCAN": 3.3e-21}, "in_HSE06": {"coupling_eV_per_u½Å": 0.023, "coupling_taken_at": "C_O–C_O(-1)", "Sommerfeld_factor_at_300_K": 56.0}}, "agreement_between_methods": {"the_level_lies": {"in the gap's upper half": "HSE06, DD-r²SCAN, HISS and r²SCAN"}, "the_lower_barrier_on_the_curves_is": {"the electron's": "HSE06, DD-r²SCAN, HISS and r²SCAN"}, "the_electron's_capture_is": {"not inverted": "HSE06 and r²SCAN", "inverted": "DD-r²SCAN and HISS"}, "the_hole's_capture_is": {"inverted": "HSE06, DD-r²SCAN, HISS and r²SCAN"}, "range_of_λ_among_the_hybrids_as_percent_of_its_mean": 7}, "atoms_in_HSE06": {"orbital_that_takes_the_carrier": "By Löwdin's projections at x = 0.5 and one k-point, which can make like atoms differ, it has 26% on C2 (mostly p), 26% on C1 (mostly p), 7% on Ga4 (mostly s), 7% on Ga3 (mostly s), 7% on Ga2 (mostly s) and 7% on Ga1 (mostly s), and 1% on the half of the atoms that is furthest from the defect.", "bonds_and_near_distances_that_change_most_Å_from_-1_to_-2": ["C1–C2 1.463 → 1.574", "Ga4–C2 1.990 → 1.918", "Ga3–C1 1.990 → 1.918", "Ga2–C2 1.989 → 1.918", "Ga1–C1 1.989 → 1.918", "O1–Ga6 2.246 → 2.302"], "columns": "atom | place at x = 0, in Å from the defect's middle | move to x = 1, in Å | moments at x = 0 and 1, in μB | Bader charges likewise", "nearest_atoms": ["C1 | 0.23 0.00 -0.70 | -0.02 0.00 -0.06 | 0.24 0.00 | -1.05 -1.17", "C2 | -0.23 0.00 0.70 | 0.02 0.00 0.06 | 0.24 0.00 | -1.05 -1.17", "Ga1 | -0.71 -1.49 -1.61 | 0.07 -0.01 0.03 | 0.08 0.00 | 1.78 1.73", "Ga2 | 0.71 1.49 1.61 | -0.07 0.01 -0.03 | 0.08 0.00 | 1.78 1.73", "Ga3 | -0.71 1.50 -1.61 | 0.07 0.01 0.02 | 0.08 0.00 | 1.79 1.73", "Ga4 | 0.71 -1.50 1.61 | -0.07 -0.01 -0.02 | 0.08 0.00 | 1.79 1.73", "Ga5 | 2.19 0.00 -1.03 | -0.04 0.00 -0.02 | 0.02 0.00 | 1.84 1.79", "Ga6 | -2.19 0.00 1.03 | 0.04 0.00 0.02 | 0.02 0.00 | 1.84 1.79", "O1 | -2.14 1.70 -0.43 | 0.02 0.05 -0.01 | 0.01 0.00 | -1.35 -1.35"]}, "curves_in_HSE06": {"columns": "x | Q in u½Å | the cell's energy in eV above its own minimum, of C_O–C_O(-1) | of C_O–C_O(-2). Brackets mark a point that the curve leaves out, as one charge's electrons are changing their state there or before it, and a dash one that wasn't obtained.", "points": ["-1.94 | -3.85 | 2.602 | –", "-1.43 | -2.84 | 1.404 | (3.524)", "-0.95 | -1.88 | 0.605 | (2.475)", "-0.46 | -0.92 | 0.143 | 1.407", "0.00 | 0.00 | 0.000 | 0.655", "0.25 | 0.50 | 0.041 | 0.368", "0.50 | 0.99 | 0.164 | 0.163", "0.75 | 1.49 | 0.366 | 0.041", "1.00 | 1.98 | 0.645 | 0.000", "1.46 | 2.90 | 1.364 | 0.139", "1.97 | 3.90 | (2.382) | 0.597", "2.48 | 4.92 | – | 1.396", "3.03 | 6.01 | – | 2.595"]}, "host_crystal": {"primitive_cell_Å": ["0.0000 3.0398 0.0000", "-1.3888 0.0000 5.6410", "6.1283 -1.5199 0.0022"], "supercell_matrix": [[-2, -2, -1], [-4, 1, 0], [1, -1, -2]], "nearest_image_Å": 12.6, "means_over_directions_in_r²SCAN": {"optical_permittivity": 3.78, "static_permittivity": 11.0, "mean_longitudinal_optical_phonon_meV": 80}, "masses_of_one_band_and_valley_in_HSE06": {"electron": {"density_of_states": 0.27, "harmonic_mean": 0.27}, "hole": {"density_of_states": 3.7, "harmonic_mean": 3.6}}}, "run_times": ["HSE06 relaxation and search for lower electronic states in our DFT code, 3 runs (170 atoms): 25 to 33 s each on one H100.", "HSE06 in our DFT code: both charges' relaxations, the points of both curves, and the searches for lower electronic states (170 atoms): 221 s on one H100.", "HSE06 relaxation of the perfect supercell, and band edges in the primitive cell, in our DFT code (170 atoms): 19 s on one H200.", "HSE06 electron–phonon couplings with the band edges in our DFT code (170 atoms): 155 s on one H100.", "DD-r²SCAN in our DFT code: both charges' relaxations, the points of both curves, and the searches for lower electronic states (170 atoms): 241 s on one H100.", "DD-r²SCAN relaxation of the perfect supercell, and band edges in the primitive cell, in our DFT code (170 atoms): 17 s on one H200.", "HISS in our DFT code: both charges' relaxations, the points of both curves, and the searches for lower electronic states (170 atoms): 285 s on one H100.", "HISS relaxation of the perfect supercell, and band edges in the primitive cell, in our DFT code (170 atoms): 51 s on one H200.", "r²SCAN in our DFT code: both charges' relaxations, the points of both curves, and the searches for lower electronic states (170 atoms): 1,118 s on 32 vCPUs (AMD EPYC 9755).", "r²SCAN relaxation of the perfect supercell, and band edges in the primitive cell, in our DFT code (170 atoms): 20 s on 32 vCPUs (AMD EPYC)."]}